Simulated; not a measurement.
{"material": "amorphous Zr₃₆Ti₃₄Al₃₀ oxide", "family": "amorphous high-κ oxides", "design": {"base": "Zr", "second": "Ti", "second_percent": 34, "third": "Al", "third_percent": 30, "fourth": null, "fourth_percent": 0, "nitrogen": 0}, "nominal_atomic_percent": {"Al": 10.53, "O": 64.91, "Ti": 11.93, "Zr": 12.63}, "method": "The learned potential PET-MAD-S 1.6 cooled 6 melts of about 100 atoms (starting temperature 3400 to 3800 K) at 76 to 84 K/ps, with its pressure corrected to DFT's, to 45% of their starting temperature, and then to 300 K in a few ps. r²SCAN+rVV10 then relaxed each glass's atoms and volume at 0 K. Springs kept the hot anions from pairing. So fast a quench leaves more disorder than a real glass has, and the composition may really crystallise or unmix. VASP then calculated the cells in r²SCAN+rVV10 at one k-point, without spin. A cell counts as relaxed if no force is over 0.15 eV/Å. A learned potential proposes how the ions follow a strain or a field, and directions in which it slides are pinned. That can leave one cell's modulus a fifth too high. The moduli are Voigt's averages, an upper bound. Neighbours are counted within 1.32 times the cation's usual distance to its three nearest anions, and their means are over the cations. The mean bond length averages each kind of bond's median. The formation energy is from the elements' crystals and molecules, whose runs had their own cutoff and k-meshes, with no correction. The electrons' responses are plain r²SCAN's. The spectrum is of independent electrons on a finer mesh, with the empty bands raised by HSE06's shift. Tauc's line is fitted where α is 30,000 to 200,000 per cm, and no gap is given where it ends well below the cells' lowest transitions. The index is at 633 nm, from ε∞ in a finite field, with that spectrum's dispersion.", "check_against_measurements": {"summary": "Against measurements on dense films and bulk glasses of oxides and oxynitrides, this method's mean error, and its root-mean-square error in a change, were: density 1% low and 5% (45 cases); Young's modulus 18% low and 21% (29 cases); index 1% high and 3% (34 cases); dielectric constant κ 3% low and 37% (76 cases); Tauc gap 13% low and 23% (31 cases, and 1 with no value). Over amorphous materials of all sorts, they were 1% high and 2% for 50 bond lengths, and 1% high and 13% for 53 coordination numbers. No formation energy or thermal conductivity was compared.", "properties": {"density": {"bar": "met", "least_change_taken_as_resolved": "12%"}, "Young's modulus": {"bar": "missed, with an error in a change of 21% (23% among films), against a bar of 11% and 64% for predicting no change", "least_change_taken_as_resolved": "26%"}, "refractive index": {"bar": "missed, with an error in a change of 4.1% among films, against a bar of 3.5% and 19% for predicting no change", "least_change_taken_as_resolved": "7%"}, "dielectric constant κ": {"bar": "missed, with an error in a change of 37% (45% among films), against a bar of 15% and 90% for predicting no change", "least_change_taken_as_resolved": "57%"}, "Tauc gap": {"bar": "missed, with an error in a change of 23%, against a bar of 9% and 39% for predicting no change", "least_change_taken_as_resolved": "26%"}, "mean bond length": {"bar": "missed, with an error in a change of 2.7% among films, against a bar of 2% and 22% for predicting no change", "least_change_taken_as_resolved": "4%"}, "mean coordination number": {"bar": "missed, with an error in a change of 13% (15% among films), against a bar of 10% and 69% for predicting no change", "least_change_taken_as_resolved": "17%"}}}, "known_limit": "In the comparison with measurements, five of nine films with much La or Zr had a calculated κ of 1.6 to 1.8 times the measured one, though two of LaLuO₃ had a third too little. So a rise in κ that comes from adding either may not be real.", "density_g_per_cm3": {"mean": 4.328, "standard_error": 0.022, "cells": 6}, "youngs_modulus_gpa": {"mean": 135.244, "standard_error": 4.333, "cells": 6}, "refractive_index": {"mean": 2.121, "standard_error": 0.005, "cells": 4}, "static_dielectric_constant": {"mean": 19.953, "standard_error": 0.397, "cells": 4}, "tauc_gap_ev": {"mean": 4.471, "standard_error": 0.05, "cells": 4}, "mean_coordination": {"mean": 5.629, "standard_error": 0.051, "cells": 6}, "mean_bond_length_angstrom": {"mean": 1.985, "standard_error": 0.005, "cells": 6}, "formation_energy_ev_per_atom": {"mean": -3.416, "standard_error": 0.006, "cells": 6}, "reuss_lower_bound_on_youngs_modulus_gpa": 116.353, "neighbours": {"Al": {"O": {"number": 4.661, "median_distance_angstrom": 1.806}}, "O": {"Al": {"number": 0.743, "median_distance_angstrom": 1.806}, "Ti": {"number": 1.013, "median_distance_angstrom": 1.932}, "Zr": {"number": 1.283, "median_distance_angstrom": 2.13}}, "Ti": {"O": {"number": 5.472, "median_distance_angstrom": 1.932}}, "Zr": {"O": {"number": 6.566, "median_distance_angstrom": 2.13}}}, "spectrum": {"note": "Near and below the gap it includes the defect states that so fast a quench leaves.", "photon_energy_ev": [3.5, 4.0, 4.5, 5.0, 5.5, 6.0, 6.5, 7.0, 7.5], "epsilon_2": [0.0, 0.0, 0.036, 0.774, 2.276, 3.367, 3.896, 4.259, 4.637]}, "notes_on_the_results": {"remarks": ["HSE06's highest filled and lowest empty levels at Γ, which may be a defect's, lie 4.32, 4.76, 4.58, 4.50 eV apart in the cells. It puts the six levels on each side of the gap 1.24 eV further apart, on average, than r²SCAN does.", "Tauc's line is fitted to the cells' mean r²SCAN spectrum of independent electrons, raised by that much, where α is 30,000 to 200,000 cm⁻¹. α first reaches 10,000 cm⁻¹ at 4.65 eV and 100,000 cm⁻¹ at 5.10 eV.", "The cells' own indices are 2.122, 2.130, 2.106, 2.127, and those cells' mean density is 4.353 g/cm³."]}, "run_times": ["melt and quench on the learned potential PET-MAD-S 1.6 (with VASP's single points, to correct its pressure), 6 runs (97 to 102 atoms): 6,316 to 7,103 s each on 4 vCPUs (AMD EPYC).", "r²SCAN+rVV10 relaxation in VASP, 6 runs (97 to 102 atoms): 809 to 8,563 s each on 16 vCPUs (AMD EPYC, Intel Xeon).", "r²SCAN response to a field in VASP, 4 runs (97 to 102 atoms): 1,272 to 2,049 s each on 16 vCPUs (AMD EPYC, Intel Xeon).", "r²SCAN+rVV10 force constants in VASP, 4 runs (97 to 102 atoms): 772 to 1,734 s each on 16 vCPUs (AMD EPYC, Intel Xeon).", "r²SCAN+rVV10 elastic constants in VASP, 6 runs (97 to 102 atoms): 920 to 2,873 s each on 16 vCPUs (AMD EPYC, Intel Xeon).", "HSE06 levels in VASP, 4 runs (97 to 102 atoms): 219 to 327 s each on 16 vCPUs (AMD EPYC, Intel Xeon).", "r²SCAN optical spectrum in VASP, 4 runs (97 to 102 atoms): 715 to 905 s each on 16 vCPUs (AMD EPYC)."]}